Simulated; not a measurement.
{"formula": "AgPdIO6", "space_group": "P-31c", "property": "band gap under pressure", "method": {"name": "r²SCAN, from cells of slightly less and more volume with the shape and atoms relaxed, at 0 K", "program": "dft", "known_error": "In our tests of r²SCAN on nine mostly stiff crystals without moments, the gap's dE/d ln V was on average 1.0 eV from the measured one and its dE/dP 7 meV per GPa, though a soft crystal's error per GPa can be many times that."}, "notes": ["The slopes leave out spin–orbit coupling, which can change them.", "The remaining notes are on the crystal's structure and ground state.", "r²SCAN puts Cu's and Ag's filled d levels too high, so such a compound's gap is typically 0.8 to 1.5 eV too narrow, and can close."], "values": {"gap_slope_with_pressure_meV_per_GPa": -53.1, "gap_slope_with_log_volume_eV": 3.88, "least_direct_gap_slope_with_log_volume_eV": 3.03, "hydrostatic_bulk_modulus_GPa": 73.1}, "structure": {"cell": {"a": 5.167, "c": 10.122}, "sites": [["Ag", "2b", 0, 0, 0], ["Pd", "2c", "1/3", "2/3", 0.25], ["I", "2d", "2/3", "1/3", 0.25], ["O", "12i", 0.0144, 0.3729, 0.6445]], "relaxed_in": "r²SCAN", "starting_structure": "a calculated one from the Alexandria database"}, "ground_state": {"method": "r²SCAN", "program": "dft", "energy_above_hull_meV_per_atom": 0, "band_gap_eV": 1.05, "band_gap_with_spin_orbit_eV": 1.03, "magnetic_order": "none"}, "notes_on_the_results": {"notes": ["With 2% less and more volume (steps of 0.02 in ln V), and the shape and atoms relaxed, the pressure changes by +1.56 and −1.37 GPa, which is a bulk modulus of 73.1 GPa. Each 1% of volume changes a by 0.08% and c by 0.83%.", "The r²SCAN gap changes by −77 meV when squeezed and by +79 meV when stretched, so dE/d ln V is 3.88 eV and dE/dP is −53.1 meV per GPa.", "The least direct gap changes by −59 meV when squeezed and by +62 meV when stretched, so its dE/d ln V is 3.03 eV and its dE/dP is −41.4 meV per GPa."]}, "run_times": {"this_property": ["r²SCAN relaxation in a fixed cell, 5 runs (18 atoms, 196 k-points): from 7 s (1 step) to 76 s (4 steps) on 16 vCPUs (Intel Xeon), summing to 3.2 min.", "r²SCAN single point with band energies, 3 runs (18 atoms, 48 k-points, bands at 31 k-points): 10 to 20 s each on 4 vCPUs (Intel Xeon), summing to 49 s.", "Together these used 54 vCPU-minutes."]}}